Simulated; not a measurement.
{"formula": "Sr2MgGe2O7", "space_group": "P-42_1m", "property": "core-level shift in X-ray photoemission", "of": {"line": "Ge 3d", "reference": "germanium, in space group 227"}, "method": {"name": "r²SCAN without spin–orbit coupling, with a core electron taken out of one atom in a supercell of 48 atoms, and the valence electrons relaxed (ΔSCF). Our own script subtracts the reference crystal's result", "program": "VASP 6.6.1, with our DFT code and pydefect 0.10.1 for a charged supercell's images", "known_error": "In our tests on 16 lines of oxides with a gap, 11 shifts were 0.4 to 1.5 eV above the measured ones, by 1.1 on average, and the others, which were Ti's and those of the narrow-gap Bi₂O₂Se, were up to 0.8 below them."}, "notes": ["The hole leaves the supercell charged. The screening part includes a correction of +0.80 eV for its periodic images, with the electrons' permittivity of 2.9 to 3.0 that our DFT code gives in r²SCAN.", "Where Ge is bonded to oxygen or fluorine, as here, its line is less sure than usual. In our tests on oxides, a second code's shifts differed from VASP's by 0.3 to 0.5 eV.", "Counted from the valence band's top, as the known error's measurements of such crystals are too, a shift tells as much of that top as of the atom's charge. Counted from the Fermi level, as most spectra are, the line would lie higher by up to that top's real distance from the conduction band. The top is r²SCAN's, whose error differs between kinds of state, so a small shift between two crystals with unlike tops may be the functional's.", "The reference is counted from its valence band's top, so the shift is higher than it would be from its Fermi level, by up to its gap. The reference's hole is corrected for its periodic images, and that is subtracted with it.", "A positive shift is a higher binding energy than the reference's. The initial-state part is from the level's depth in the ground state, and the screening part is positive where the hole is screened less well than in the reference. Satellites, vibrations and surfaces are left out.", "The level's depth is from the crystal's own cell, and the screening part from two runs of the supercell with the same settings, with the hole and without. There the hole's atom is a species of its own, and the others may have softer PAW files.", "The reference was calculated at its measured structure.", "The remaining notes are on the crystal's structure and ground state.", "The gap in r²SCAN is typically 20 to 30% too narrow, by our tests."], "values": {"binding_energy_from_the_valence_band_top_eV": 28.0, "binding_energy_shift_eV": -1.36, "initial_state_part_eV": -2.76, "screening_part_eV": 1.4, "counted_from": "the valence band's top", "reference_counted_from": "the valence band's top"}, "structure": {"cell": {"a": 8.175, "c": 5.318}, "sites": [["Sr", "4e", 0.1652, 0.6652, 0.4917], ["Mg", "2a", 0, 0, 0], ["Ge", "4e", 0.3572, 0.8572, 0.0505], ["O", "2c", 0, 0.5, 0.817], ["O", "4e", 0.3615, 0.8615, 0.7261], ["O", "8f", 0.0816, 0.1783, 0.7949]], "relaxed_in": "r²SCAN", "starting_structure": "a calculated one from the Materials Project"}, "ground_state": {"method": "r²SCAN", "program": "our DFT code", "energy_above_hull_meV_per_atom": 0, "magnetic_order": "none"}, "run_times": {"this_property": ["Our DFT code, r²SCAN DFPT permittivity and Born charges with their ground state (24 atoms, 24 k-points, further k-points of its own for the field's response): 29 s on 16 vCPUs (AMD EPYC).", "Our DFT code, r²SCAN DFPT permittivity and Born charges with their ground state (2 atoms, 9×9×9 k-mesh, further k-points of its own for the field's response): 6 s on 4 vCPUs (AMD EPYC).", "pydefect, image-charge correction, 2 runs: 2 to 3 s each on 4 vCPUs (AMD EPYC).", "Its runs, timed or not, include those on its reference."]}}